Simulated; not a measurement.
{"formula": "LiAgPtF6", "space_group": "P-31c", "property": "relaxed structure and formation energy", "method": {"name": "r²SCAN", "program": "our DFT code", "known_error": "On oxides and halides in our tests, it missed measured formation enthalpies by 0.07 eV per atom and volumes by 1% on average. Its competing phases and elements may have used any of our builds. Put on one zero, their energies agreed within 0.13 meV per atom in nine of ten, but about one magnetic run in fifty ended in another state."}, "notes": ["A learned potential took the relaxation's first steps, and DFT finished it. No distortion of lower symmetry was looked for, except any that an order of spins or orbitals brings, so the crystal may be unstable against one.", "The values with spin–orbit coupling rest on a further run, with no atom moved. All the others leave it out. In our tests on six compounds, our DFT code and VASP differed by 0.01 eV per atom on average in the coupling's effect on the formation energy.", "The hull is built from a list of measured and predicted phases of these elements, in the same method. Most of those were relaxed by a learned potential and then loosely by DFT, which in a few left the potential's cell as it was.", "In our tests the cohesive energies of 22 transition metals missed by 0.4 eV per atom on average, and a compound carries its elements' errors in proportion.", "The formation energy is relative to bcc Li, fcc Ag, fcc Pt and F₂ molecules.", "Our list of phases has no other structure of this formula, so none was compared.", "r²SCAN puts Cu's and Ag's filled d levels too high, so such a compound's gap is typically 1 to 2 eV too narrow, and can close."], "structure": {"cell": {"a": 5.208, "c": 10.461}, "sites": [["Li", "2c", "1/3", "2/3", 0.25], ["Ag", "2b", 0, 0, 0], ["Pt", "2d", "2/3", "1/3", 0.25], ["F", "12i", 0.0118, 0.3619, 0.6475]], "relaxed_in": "r²SCAN", "before_relaxation": {"source": "a calculated one from the Alexandria database", "space_group": "P-31c", "cell": {"a": 5.345, "c": 10.482}, "sites": [["Li", "2c", "1/3", "2/3", 0.25], ["Ag", "2b", 0, 0, 0], ["Pt", "2d", "2/3", "1/3", 0.25], ["F", "12i", 0.0146, 0.365, 0.6461]]}}, "values": {"formation_energy_eV_per_atom": -1.891, "energy_above_hull_meV_per_atom": 10, "cohesive_energy_eV_per_atom": 3.6, "band_gap_eV": 2.08, "gap_is_direct": false, "least_direct_gap_eV": 2.15, "density_g_per_cm3": 5.73, "volume_Å3_per_atom": 13.65, "magnetic_order": "none", "formation_energy_with_spin_orbit_eV_per_atom": -1.905, "band_gap_with_spin_orbit_eV": 2.08, "least_direct_gap_with_spin_orbit_eV": 2.13, "dimensions_of_bonding": 3, "is_polar": false, "nearest_neighbours_Å": {"Pt–F": 1.95, "Li–F": 2.03, "Ag–F": 2.41}, "neighbours": {"Li": "6 F at 2.03 Å [LiF₆ octahedron, angles 80 to 95°]", "Ag": "6 F at 2.41 Å [AgF₆ octahedron, angles 83 to 97°]", "Pt": "6 F at 1.95 Å [PtF₆ octahedron, angles 84 to 93°]", "F": "1 Pt at 1.95 Å, 1 Li at 2.03 Å and 1 Ag at 2.41 Å"}, "shortest_distances_of_other_pairs_Å": {"Li–Pt": 3.01, "Li–Ag": 3.99, "Ag–Pt": 3.99}, "lowest_mixture_of_other_formulas": [{"formula": "Ag2PtF6", "space_group": "P4_2/mnm", "share_of_atoms": 0.5, "formation_energy_eV_per_atom": -1.451, "structure_is_from": "OQMD"}, {"formula": "Li2PtF6", "space_group": "P4_2/mnm", "share_of_atoms": 0.5, "formation_energy_eV_per_atom": -2.35, "structure_is_from": "the Materials Project"}], "energy_above_that_mixture_meV_per_atom": 10}, "notes_on_the_results": {"notes": ["Through its 6 F, Li shares edges with 3 Pt, and corners with 6 Ag. Through its 6 F, Ag shares corners with 6 Li and 6 Pt. Through its 6 F, Pt shares edges with 3 Li, and corners with 6 Ag.", "No moments survive from a start with parallel spins.", "The band gap is indirect, from Γ to a point near k = (0.5, −0.25, 0.33). The least direct gap lies at a point near k = (0.5, −0.25, 0.42). Here k is in the reciprocal axes of the conventional cell."]}, "run_times": {"relaxation_and_ground_state": ["The learned potential PET-MAD, first guess at the structure, which DFT may not use (18 atoms): 12 s on 4 vCPUs (Intel Xeon).", "Our DFT code, r²SCAN single point, 3 runs (18 atoms): from 10 s (48 k-points, spin-polarised) to 12 s (196 k-points) on 4 vCPUs, summing to 33 s.", "Our DFT code, r²SCAN relaxation (18 atoms, 48 k-points, 5 steps): 12 s on 4 vCPUs (AMD EPYC).", "Our DFT code, r²SCAN single point with band energies, 2 runs (18 atoms, 48 k-points): 11 s (bands at 36 k-points) and 12 s (bands at 27 k-points) on 4 vCPUs.", "Our DFT code, r²SCAN+SOC single point with band energies (18 atoms, 32 k-points, bands at 11 k-points): 6 s on 16 vCPUs (AMD EPYC).", "Together these used 6.9 vCPU-minutes."]}}